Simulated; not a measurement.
{"formula": "RhGe", "space_group": "P2_1/c", "property": "optical response and colour of a metal", "method": {"name": "r²SCAN", "program": "dft", "known_error": "In our tests on 21 metals, its reflectance near 633 nm missed the measured one by 4 percentage points in the median, but by 19 to 28 in copper, TiN and AuAl₂, and in an earlier test by 38 in VN."}, "notes": ["The spectrum is that of independent particles, without local fields or spin–orbit coupling. The free electrons' damping isn't calculated, but taken as 0.1 eV. The transitions between bands are smeared by 0.1 eV, and their lifetimes, which would smooth peaks and dips, are left out.", "A reflectance is a flat surface's at normal incidence, and the colour is that of its mirror reflection in daylight. They and ε are means over polarisations. The film is free-standing and has that mean ε, and the sunlight is AM1.5G. The sphere is far smaller than the wavelength, and a value for a range is a mean over photon energy.", "The lowest plasmon is taken as the first energy at which ε₁ rises through zero with an ε₂ under 2, or under 5 if that zero is sharp. The strongest peak of energy loss can lie far higher. Over 8 eV ε₁ often grazes zero, so the plasmon can be many eV wide, and another zero could have counted. Its energy hasn't been tested against measurement."], "values": {"unscreened_plasma_energy_of_free_electrons_eV": 1.68, "least_unscreened_plasma_energy_over_polarisations_eV": 1.56, "polarisation_of_plasmon_and_onset": "in the direction in which the crystal conducts best", "lowest_plasmon_eV": 19.64, "interband_onset_eV": null, "reflectance_percent": {"450 nm": 49, "550 nm": 49, "633 nm": 50, "650 nm": 51}, "permittivity_at_633_nm": {"ε1": 9.9, "ε2": 21}, "interband_ε2": {"0.5 eV": 16, "0.75 eV": 40, "1 eV": 34, "1.25 eV": 33, "1.5 eV": 26, "2 eV": 21, "3 eV": 16, "5 eV": 12}, "colour_CIELAB": {"L*": 76, "a*": 1, "b*": 1, "C*": 1}, "sunlight_absorbed_by_an_opaque_piece_percent": 47, "daylight_through_a_10_nm_film_percent": 21, "width_of_hyperbolic_range_eV": 0.0, "absorption_of_a_small_sphere_in_water_um2_per_um3": {"400 to 700 nm": 11, "700 to 1350 nm": 3.7}, "mean_interband_ε2_from_800_to_2500_nm": 31}, "structure": {"cell": {"a": 4.737, "b": 4.678, "c": 5.783, "beta": 114.45}, "sites": [["Rh", "4e", 0.1993, 0.1403, 0.3754], ["Ge", "4e", 0.2827, 0.6506, 0.5526]], "relaxed_in": "r²SCAN", "starting_structure": "a calculated one from the Alexandria database"}, "ground_state": {"method": "r²SCAN", "program": "dft", "energy_above_hull_meV_per_atom": 64, "magnetic_order": "none"}, "notes_on_the_results": {"notes": ["The free electrons' plasma energy is 1.68 eV (1.8 at 13° from a, 1.7 at 12° from c and 1.6 along b). The plasmon is given for light polarised in the direction in which the crystal conducts best. That polarisation's ε₁ first rises through zero at 0.27 eV, but with an ε₂ of 24 that is too damped to count as a plasmon. The lowest zero that is sharp, or has little loss, is the plasmon at 19.64 eV.", "Up to 8 eV, the mean ε₂ of the transitions between bands has a local peak of 39 at 0.8 eV. For light polarised in the direction in which the crystal conducts best, the ε₂ of the transitions between bands is already over 1 at 0.3 eV, the lowest energy that is looked at, so no onset is given. A clear window, in which it stays under 1 just above the plasmon, is looked for only where the plasmon lies under 5 eV.", "At 633 nm, depending on the polarisation, the reflectance runs from 46 to 53%, a contrast of 6 points by the unrounded values.", "The absorption of a small sphere of it in water has no strong, clear peak between 0.5 and 5 eV, but rises to 36 μm² per μm³ by 5 eV. The sphere's plasmon needs ε₁ near −3.5 and a small ε₂.", "From 5.05 eV to 6.32 eV, ε₁ is negative for one polarisation and positive for another, and that is the widest of several such stretches. But to count as hyperbolic it has to be larger in size than ε₂ in both, and no such range is 0.05 eV wide. Within that stretch it comes nearest at 5.48 eV, where ε is −1.3 + 11i at 53° from c and 2.9 + 14i at 29° from a.", "The remaining notes are on the crystal's structure and ground state.", "The crystal lies 64 meV per atom above another structure of this formula, a measured one (COD 9008941) in space group Pnma."]}, "run_times": {"this_property": ["r²SCAN single point with independent-particle optics (8 atoms, 480 k-points, 240-point k-mesh for the optics, 120 bands, k·p interpolation between the k-points): 1.9 min on 4 vCPUs (Intel Xeon)."]}}